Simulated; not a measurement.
{"formula": "TlCu3Co4O12", "space_group": "Im-3", "property": "refractive index and optical absorption", "method": {"name": "r²SCAN+U by independent particles, moved to HSE06's gap, without excitons, local fields, phonons or spin–orbit coupling", "program": "dft"}, "notes": ["The onsets share the error of HSE06's gap. In our tests on eight compounds of Cr, Fe, Co or Ni without moments, HSE06's gap was always wider than the measured one, by 0.5 to 2.3 eV, about as much as it lay above plain r²SCAN's.", "The remaining notes are on the crystal's structure and ground state.", "r²SCAN binds monovalent Cu in oxides too weakly against divalent Cu and the metal, by about 0.1 eV for each Cu atom in our test against measurement. So it makes Cu₂O unstable against CuO and Cu, though the real one is stable.", "In a compound of low-spin Fe, Co or Ni without moments, the gap in r²SCAN+U can be too wide as well as too narrow."], "caution": "Some of these results are doubtful; see the notes after them.", "values": {"refractive_index_at_long_wavelengths": 2.89, "electronic_permittivity": 8.35, "refractive_index_at_589_nm": 3.35, "abbe_number": null, "onset_of_direct_absorption_at_1_per_μm_eV": 1.99, "onset_above_band_gap_eV": 0.04, "onset_of_direct_absorption_at_10_per_μm_eV": 2.63, "direct_absorption_at_589_nm_per_μm": 3.0, "efficiency_of_an_ideal_solar_cell_0.5_μm_thick_by_direct_absorption_percent": 22.3}, "structure": {"cell": {"a": 7.102}, "sites": [["Tl", "2a", 0, 0, 0], ["Cu", "6b", 0, 0.5, 0.5], ["Co", "8c", 0.25, 0.25, 0.25], ["O", "24g", 0, 0.1744, 0.3078]], "relaxed_in": "r²SCAN+U (U = 2.3 eV on Co)", "starting_structure": "a calculated one from the Alexandria database"}, "ground_state": {"method": "r²SCAN+U", "program": "dft", "energy_above_hull_meV_per_atom": 51, "magnetic_order": "none"}, "notes_on_the_results": {"notes": ["The shift to HSE06's gap, of 1.22 eV, is probably set by d or f levels. It would then be false for the other transitions, and this spectrum far from the real one.", "Every transition is moved up by 1.22 eV, which makes the least direct gap 1.95 eV, as in HSE06. That is also its band gap.", "The transition across r²SCAN+U's least direct gap, at Γ, is forbidden or nearly so: its Kane energy 2|p|²/m is under 0.01 eV. The first transition at that point whose mean Kane energy is 1 eV or more lies 1.96 eV higher.", "Up to 9 eV, the mean ε₂, smoothed by 0.1 eV, has peaks of 14 at 4.3 eV and 4.8 at 7.5 eV.", "Light of 589 nm lies above the direct gap, so the index there is the real part of a complex one, which we haven't tested and which can change fast with the wavelength. The index rises by 0.1895 from 656 to 486 nm, for an Abbe number of 12.4, which doesn't count, since the crystal absorbs at or near those wavelengths.", "Sunlight (AM1.5G) offers 15.7 mA/cm² above the band gap of 1.95 eV, of which a film 500 nm thick on a mirror, with no reflection at its front, absorbs 14.7. With only the radiative loss of a perfect absorber with that gap, a film's efficiency would be 22.3%. That is as uncertain as the absorption near the edge.", "The shift exceeds the gap that it corrects, so the strength of the absorption near the edge is uncertain. If p, d or f levels of Tl form a band edge, spin–orbit coupling mixes them, which can brighten a weak or forbidden transition, though not one that parity forbids.", "If this gap lies between the filled and the empty d levels of Co, HSE06 may overstate it, since in pyrite it sets such levels over 1 eV farther apart than GW does (Zhang and Jiang, 2021, Front. Chem. 9, 747972). The onsets would then be too high, and the index too low.", "The remaining notes are on the crystal's structure and ground state.", "One compound that might be among its lowest competing phases, Cu₅Co₁₉O₃₂ (structure by analogy, space group R3m, with 56 atoms in its primitive cell), went uncalculated, so the energy above the hull may be too low."], "on_the_method": {"known_error": "In our test on pyrite, in which so large a shift was set by d levels, this method put the edge of absorption over 1 eV too high."}}, "run_times": {"this_property": ["HSE06 single point with band energies (20 atoms, 108 k-points, bands at 3 k-points): 23 s on 16 vCPUs (AMD EPYC).", "r²SCAN+U single point with independent-particle optics (20 atoms, 6×6×6 k-mesh, 172 bands, k·p interpolation between the k-points): 3.5 min on 4 vCPUs (Intel Xeon).", "r²SCAN+U single point with independent-particle optics (20 atoms, 6×6×6 k-mesh, 1 k-point for the optics, 45 empty bands): 2.3 min on 4 vCPUs (Intel Xeon).", "Together these used 29 vCPU-minutes."]}}